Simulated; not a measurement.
{"formula": "NiGaS2", "space_group": "P-4m2", "property": "plasma frequency and Fermi velocity", "method": {"name": "r²SCAN", "program": "The DFT code and BoltzTraP2 26.3.1", "known_error": "In our tests on 28 metals, its plasma frequencies missed the measured ones by 13% in the median and were mostly too high, most of all in the magnets Fe and FeSn, at 1.7 and 2.6 times the measured."}, "notes": ["BoltzTraP2 interpolated the bands from 620 irreducible k-points. The sums over the Fermi surface are at 300 K, without spin–orbit coupling, averaged over magnetic domains. The plasma frequency is Drude's, unscreened. All electrons are taken to have one mean free path λ, which isn't calculated. Correlations that make electrons heavier are left out.", "These are the figures of the magnetic order that is given, and can change much with that order.", "The remaining notes are on the crystal's structure and ground state.", "Without a U, r²SCAN can turn an insulating sulfide or selenide with moments into a metal, as r²SCAN did GaV₄S₈ in our tests, though most such metals had no gap in HSE06 either.", "r²SCAN can give a metal moments that are too large, or that the real one lacks, and can choose the wrong order."], "caution": "The crystal's structure or ground state is in some doubt; see the notes after the results.", "structure": {"cell": {"a": 3.644, "c": 5.398}, "sites": [["Ni", "1a", 0, 0, 0], ["Ga", "1c", 0.5, 0.5, 0.5], ["S", "2g", 0, 0.5, 0.239]], "relaxed_in": "r²SCAN", "starting_structure": "a calculated one from the Alexandria database"}, "values": {"plasma_frequency_eV": 1.38, "rms_fermi_velocity_1e5_m_per_s": 2.37, "resistivity_times_mean_free_path_1e-16_ohm_m2": 66.6, "lowest_plasma_frequency_eV": 0.71, "highest_plasma_frequency_eV": 1.61, "resistivity_times_mean_free_path_along_best_axis_1e-16_ohm_m2": 49.8, "resistivity_times_mean_free_path_along_worst_axis_1e-16_ohm_m2": 207, "spin_polarisation_of_current_percent": -100}, "ground_state": {"method": "r²SCAN", "program": "dft", "energy_above_hull_meV_per_atom": 47, "magnetic_order": "ferromagnetic", "kind_of_order_is_decided_in_this_method": false}, "notes_on_the_results": {"notes": ["The plasma frequency is 1.61 eV in the ab plane and 0.71 along c, with a root mean square of 1.38.", "The resistivity times λ is 49.8 × 10⁻¹⁶ Ω m² in the ab plane and 207 along c, with a harmonic mean of 66.6.", "The mean plasma frequency is 0.00 eV for the majority spin and 1.38 eV for the minority spin, which add in squares. In these sums the two spins have 0.00 and 0.23 states per eV and atom. With one relaxation time, the current's spin polarisation is 100%, in favour of the minority spin.", "The remaining notes are on the crystal's structure and ground state.", "The magnetic order is undecided, since an order that lay near or below parallel spins in rougher runs has no final run on this structure.", "A distortion to a lower symmetry shifts atoms by up to 0.09 Å, which is averaged out in the structure that is given."]}, "run_times": {"this_property": ["r²SCAN single point with band energies, 5 runs (8 atoms, 600 k-points, spin-polarised): from 13 s (bands at 99 k-points) to 23 s (bands at 320 k-points) on 16 vCPUs (AMD EPYC), summing to 92 s.", "BoltzTraP2, band interpolation and Boltzmann transport, 3 runs (8 atoms, 7 bands): from 2 s (99 irreducible k-points) to 4 s (620 irreducible k-points) on 4 vCPUs (AMD EPYC), summing to 9 s.", "Together these used 25 vCPU-minutes."]}}